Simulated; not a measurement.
{"formula": "MnGeP2", "space_group": "I-42d", "property": "relaxed structure and ground state", "method": {"name": "optB86b-vdW", "program": "VASP 6.6.1", "in_general": "The crystal is relaxed with density functional theory in VASP, a plane-wave PAW code, using optB86b-vdW, a nonlocal van der Waals functional, with spin. DFT starts from a learned potential's guess (PET-MAD or PET-OMat) where that lies near the starting structure, and from the starting structure too where the guess goes far. A few collinear magnetic orders are tried wherever a moment survives, and the relaxation keeps the starting symmetry unless such an order lowers it. All this is at 0 K, for perfectly ordered crystals, without zero-point energy, spin–orbit coupling or a Hubbard U. VASP gives the energies, forces and stresses, and our own optimiser moves the atoms and the cell, with the stress corrected for the finite cutoff.", "caveats": ["This functional's exchange is a GGA's, which makes a magnetic insulator's gap far too narrow, or closes it. In our test rev-vdW-DF2 gave NiCl₂ 1.0 eV, where HSE06 gave 4.2."]}, "notes": ["This functional's exchange is a GGA's, which makes a magnetic insulator's gap far too narrow, or closes it. In our test rev-vdW-DF2 gave NiCl₂ 1.0 eV, where HSE06 gave 4.2."], "values": {"volume_Å3_per_atom": 19.96, "density_g_per_cm3": 3.94, "formation_energy_eV_per_atom": -0.072, "band_gap_eV": 0.36, "least_direct_gap_eV": 0.52, "magnetic_order": "antiferromagnetic", "net_spin_moment_μB_per_formula_unit": 0.0, "largest_atomic_spin_moment_μB": 3.36}, "structure": {"cell": {"a": 5.515, "c": 10.498}, "sites": [["Mn", "4a", 0, 0, 0], ["Ge", "4b", 0, 0, 0.5], ["P", "8d", 0.2502, 0.25, 0.125]], "relaxed_in": "optB86b-vdW", "starting_structure": "a calculated one from the Alexandria database", "before_relaxation": {"space_group": "I-42d", "cell": {"a": 5.5, "c": 10.689}, "sites": [["Mn", "4a", 0, 0, 0], ["Ge", "4b", 0, 0, 0.5], ["P", "8d", 0.2387, 0.25, 0.125]]}}, "notes_on_the_results": {"notes": ["Relaxed MnGeP₂: space group I-42d, 8 atoms in the primitive cell, 19.96 Å³ per atom, 3.94 g/cm³", "Neighbours: Mn has 4 P at 2.35 Å [MnP₄ tetrahedron]. Ge has 4 P at 2.35 Å [GeP₄ tetrahedron]. P has 2 Ge at 2.35 Å and 2 Mn at 2.35 Å. The shortest Mn–Mn distance is 3.81 Å, Mn–Ge 3.81 Å and Ge–Ge 3.81 Å.", "Formation energy: −0.072 eV per atom, from antiferromagnetic γ-Mn (space group I4/mmm, not its usual form), Ge (space group Fd-3m) and black P (space group Cmce; measured enthalpies usually start from red P or else from white P, which lies higher).", "Magnetism: antiferromagnetic, with no net moment. Spins are opposed in all of the Mn–Mn pairs at 3.81 Å and in none at 5.51 Å. The spins form alternating (001) layers, 2.6 Å apart. The moments within atomic spheres, whose radii are about 0.4 of each atom's shortest bond and so grow with it, are Mn ±3.36 μB.", "This is the lowest state found from 14 collinear starts. On one structure close to the final one, rougher runs with fewer k-points give the states these energies in meV per Mn, by the share of Mn–Mn pairs that are opposed: this order (all at 3.81 Å and none at 5.51 Å), −281; 3/4 at 3.81 Å and half at 5.51 Å, −216; half at 3.81 Å and none at 5.51 Å, −122; half at 3.81 Å and all at 5.51 Å, −118; parallel, 0. With each relaxed and with the full k-points, this state lies 233 meV per Mn below parallel spins. The list leaves out further states, from −69 up. In the list, the states at −216, −122, −118 and 0 are metals.", "Band gap (optB86b-vdW): 0.36 eV, indirect, from the zone-boundary point k = (0.5, 0.5, 0.5) to the zone-boundary point k = (0, 0, 1). The least direct gap is 0.52 eV, at a point near k = (0.05, 0.01, 1). Here k is in the reciprocal axes of the conventional cell."]}, "run_times": {"this_calculation": ["The learned potential PET-OMat, first guess at the structure, which DFT may not use (8 atoms): 13 s on 4 vCPUs (AMD EPYC).", "VASP, optB86b-vdW single point, 14 runs (8 atoms): from 33 s (32 k-points, spin-polarised, light settings) to 2.3 min (288 k-points, spin-polarised) on 16 vCPUs, summing to 17 min.", "VASP, optB86b-vdW single point, 8 runs (16 atoms, spin-polarised, light settings): from 2.2 min to 3.6 min (both of those: 108 k-points) on 32 vCPUs, summing to 23 min.", "The learned potential PET-OMat, finite-difference Hessian to precondition DFT's relaxation, 3 runs (8 atoms): 11 to 12 s each on 4 vCPUs (AMD EPYC), summing to 35 s.", "VASP, optB86b-vdW relaxation, 3 runs (8 atoms, 147 k-points, spin-polarised): from 5.8 min (5 steps) to 11 min (8 steps) on 16 vCPUs, summing to 24 min.", "VASP, optB86b-vdW single point with band energies (8 atoms, 147 k-points, bands at 150 k-points, spin-polarised): 5.0 min on 16 vCPUs (Intel Xeon).", "Together these used 25 vCPU-hours."]}}